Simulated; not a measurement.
{"formula": "PdAg2Zn", "space_group": "P4/mmm", "property": "plasma frequency and Fermi velocity", "method": {"name": "r²SCAN", "program": "The DFT code and BoltzTraP2 26.3.1", "known_error": "In our tests on 28 metals, its plasma frequencies missed the measured ones by 13% in the median and were mostly too high, most of all in the magnets Fe and FeSn, at 1.7 and 2.6 times the measured."}, "notes": ["BoltzTraP2 interpolated the bands from 5355 irreducible k-points. The sums over the Fermi surface are at 300 K, without spin–orbit coupling. The plasma frequency is Drude's, unscreened. All electrons are taken to have one mean free path λ, which isn't calculated. Correlations that make electrons heavier are left out."], "values": {"plasma_frequency_eV": 6.26, "rms_fermi_velocity_1e5_m_per_s": 10.6, "resistivity_times_mean_free_path_1e-16_ohm_m2": 14.3, "lowest_plasma_frequency_eV": 4.78, "highest_plasma_frequency_eV": 6.88, "resistivity_times_mean_free_path_along_best_axis_1e-16_ohm_m2": 12.5, "resistivity_times_mean_free_path_along_worst_axis_1e-16_ohm_m2": 20.2}, "structure": {"cell": {"a": 3.906, "c": 4.101}, "sites": [["Pd", "1a", 0, 0, 0], ["Ag", "2e", 0, 0.5, 0.5], ["Zn", "1c", 0.5, 0.5, 0]], "relaxed_in": "r²SCAN", "starting_structure": "a calculated one from the Alexandria database"}, "ground_state": {"method": "r²SCAN", "program": "dft", "energy_above_hull_meV_per_atom": 95, "magnetic_order": "none"}, "notes_on_the_results": {"notes": ["The plasma frequency is 6.88 eV in the ab plane and 4.78 along c, with a root mean square of 6.26. On their own k-mesh, these sums have 0.21 states per eV and atom at the Fermi level.", "The resistivity times λ is 12.5 × 10⁻¹⁶ Ω m² in the ab plane and 20.2 along c, with a harmonic mean of 14.3."]}, "run_times": {"this_property": ["r²SCAN single point with band energies, 7 runs (4 atoms, 686 k-points): from 5 s (bands at 120 k-points) to 17 s (bands at 320 k-points) on 4 vCPUs, summing to 72 s.", "r²SCAN single point with band energies, 4 runs (4 atoms, 686 k-points): from 8 s (bands at 1,785 k-points) to 11 s (bands at 1,950 k-points) on 16 vCPUs, summing to 36 s.", "BoltzTraP2, band interpolation and Boltzmann transport, 4 runs (4 atoms, 3 bands): from 6 s (120 irreducible k-points) to 38 s (1,950 irreducible k-points) on 4 vCPUs (AMD EPYC), summing to 62 s.", "BoltzTraP2, band interpolation and Boltzmann transport (4 atoms, 3 bands, 5,355 irreducible k-points): 2.3 min on 32 vCPUs (AMD EPYC).", "Together these used 92 vCPU-minutes."]}}